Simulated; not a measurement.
{"formula": "BaCd2As2S6", "space_group": "Cmce", "property": "effective masses", "method": {"name": "r²SCAN+rVV10 without spin–orbit coupling or phonons, as the bare bands' conductivity masses, averaged over each edge's carriers at 300 K", "program": "The DFT code and BoltzTraP2 26.3.1", "known_error": "In our tests against HSE06 with spin–orbit coupling, r²SCAN's mean masses were 8% off for the electrons of 12 semiconductors and 13% off for the holes of nine, which were mostly too light."}, "notes": ["A carrier's mass is the harmonic mean over directions.", "The distance to the next band is the least at one k-point, among the states within 0.1 eV of the edge.", "Coordinates of k are in the reciprocal axes of the conventional cell.", "The remaining notes are on the crystal's structure and ground state.", "The gap in r²SCAN+rVV10 is typically 20 to 30% too narrow, by our tests."], "values": {"electron_mass_mₑ": 0.41, "electron_masses_by_direction_mₑ": {"along b": 0.3, "along a": 0.37, "along c": 0.72}, "electron_density_of_states_mass_mₑ": 0.42, "effective_density_of_conduction_states_at_300_K_per_cm3": 6.7e+18, "conduction_bottom_at": "zone-boundary point k = (1, 0, 0)", "distance_to_the_next_conduction_band_eV": 0.16, "hole_mass_mₑ": 1.3, "hole_masses_by_direction_mₑ": {"along c": 0.76, "along a": 1.5, "along b": 2.6}, "hole_density_of_states_mass_mₑ": 2.0, "effective_density_of_valence_states_at_300_K_per_cm3": 7e+19, "valence_top_at": "near k = (0, 0.8, 0)", "distance_to_the_next_valence_band_eV": 0.0}, "structure": {"cell": {"a": 7.97, "b": 7.888, "c": 17.008}, "sites": [["Ba", "4a", 0, 0, 0], ["Cd", "8e", 0.25, 0.246, 0.25], ["As", "8f", 0, 0.0223, 0.605], ["S", "8f", 0, 0.0237, 0.2629], ["S", "16g", 0.2175, 0.2045, 0.6014]], "relaxed_in": "r²SCAN+rVV10", "starting_structure": "a calculated one from the Open Quantum Materials Database"}, "ground_state": {"method": "r²SCAN+rVV10", "program": "dft", "energy_above_hull_meV_per_atom": 0, "magnetic_order": "none"}, "run_times": {"this_property": ["r²SCAN+rVV10 single point with band energies, 6 runs (22 atoms, 16 k-points): from 6 s (bands at 32 k-points) to 49 s (bands at 177 k-points) on 16 vCPUs, summing to 2.6 min.", "r²SCAN+rVV10 single point with band energies (22 atoms, 16 k-points, bands at 1 k-point): 19 s on 4 vCPUs (Intel Xeon).", "BoltzTraP2, band interpolation and Boltzmann transport (22 atoms, 10 bands, 594 irreducible k-points): 16 s on 4 vCPUs (AMD EPYC).", "Together these used 43 vCPU-minutes."]}}